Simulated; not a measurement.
{"formula": "La2Co2Cu", "space_group": "Immm", "property": "Bader charges", "method": {"name": "r²SCAN, with Bader's analysis of the density", "program": "our DFT code", "known_error": "In our tests on over 100 crystals, our DFT code's and VASP's mean charges of an element differed by 0.01 e in the median, and by about 0.3 e at most, in perchlorates, where our DFT code's match a calculation with all the electrons."}, "notes": ["A Bader charge is not an oxidation state: in a salt it's usually smaller, and in an alloy it also counts how the atoms share the space.", "Our own script averages the atoms' charges, and gives any maximum of the density on a bond between two like atoms of a non-metal or metalloid to those atoms.", "Electrons between the atoms, as in an electride, count as an atom's unless the density has a maximum there.", "The remaining notes are on the crystal's structure and ground state.", "r²SCAN puts the magnetic metals Cr, Fe and Co too low in energy beside many of their compounds, so one that has been made can seem unstable, most of all where that element is among its competing phases.", "r²SCAN can give a metal moments that are too large, or that the real one lacks, and can choose the wrong order."], "caution": "The crystal's structure or ground state is in some doubt; see the notes after the results.", "values": {"mean_charges_e": {"La": 1.12, "Co": -0.76, "Cu": -0.72}, "mean_basin_volumes_Å3": {"La": 22.9, "Co": 18.0, "Cu": 18.1}}, "structure": {"cell": {"a": 4.557, "b": 4.802, "c": 9.137}, "sites": [["La", "4i", 0, 0, 0.3106], ["Co", "4g", 0, 0.2503, 0], ["Cu", "2b", 0, 0.5, 0.5]], "relaxed_in": "r²SCAN", "starting_structure": "a guess, made by putting other elements into a known structure and scaling its cell"}, "ground_state": {"method": "r²SCAN", "program": "our DFT code", "energy_above_hull_meV_per_atom": 87, "magnetic_order": "antiferromagnetic"}, "notes_on_the_results": {"notes": ["The remaining notes are on the crystal's structure and ground state.", "The crystal's relaxation moved far from the starting structure."]}, "run_times": {"this_property": ["Our DFT code, r²SCAN single point with Bader charges (10 atoms, 480 k-points, spin-polarised): 64 s on 16 vCPUs (AMD EPYC)."]}}